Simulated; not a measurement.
{"formula": "Cd(CH4N2S)2(SCN)2·2H2O", "space_group": "P-1", "property": "point defect", "of": {"defect": "Gd on Cd's site"}, "method": {"name": "HSE06 supercell at one k-point, with the atoms held where r²SCAN+rVV10 left them after a search in PBEsol, and corrected for its size, with the 4f electrons of Gd held in the core, as many as Gd³⁺ has", "program": "VASP 6.6.1, with our DFT code for the band gap and the permittivities, and pydefect 0.10.1 for the correction", "known_error": "This sort of defect wasn't checked systematically, but donors' levels deeper than 0.1 eV were 0.3 eV from measured ones on average, and anion vacancies' 0.5 eV; any level at which the 4f shell of Gd gains or loses an electron is missing, and so is any charge that needs one."}, "notes": ["Charges from +1 to −1 were calculated, in a supercell of 116 atoms whose images lie 10.3 Å apart. There, at one mean-value k-point, away from Γ, VASP relaxed twelve defect structures with PBEsol, and then, with r²SCAN+rVV10, the best at each charge that the defect held. A relaxation stops, often at its first step in the second functional, once it is predicted to gain under 4 meV more in the first or 8 meV in the second, and that gain is counted. One that runs out of steps may have up to 50 meV left. The size correction (after Kumagai and Oba) uses a static permittivity of 4.7 to 6.5 by axis.", "The 4f electrons of Gd are held in the core, so any band edge, level or trapping that they would bring is left out.", "This Gd has its usual valence at a charge of +1, so at −1 the last electrons may be trapped on the host's atoms beside it. Only the nearest neighbours are listed, so longer bonds may be left out.", "The remaining notes are on the crystal's structure and ground state.", "The gap in r²SCAN+rVV10 is typically 20 to 30% too narrow, by our tests."], "caution": "Some of these results are doubtful; see the notes after them.", "structure": {"cell": {"a": 5.76, "b": 7.15, "c": 8.66, "alpha": 75.14, "beta": 77.95, "gamma": 89.74}, "sites": [["Cd", "1a", 0, 0, 0], ["C", "2i", 0.0767, 0.2039, 0.5646], ["C", "2i", 0.4949, 0.2272, 0.0258], ["O", "2i", 0.3088, 0.5721, 0.6831], ["N", "2i", 0.1527, 0.8458, 0.4002], ["N", "2i", 0.1701, 0.3281, 0.4224], ["N", "2i", 0.3062, 0.1471, 0.0765], ["H", "2i", 0.0651, 0.3797, 0.3423], ["H", "2i", 0.2255, 0.9452, 0.2947], ["H", "2i", 0.2567, 0.7861, 0.4793], ["H", "2i", 0.2858, 0.593, 0.7922], ["H", "2i", 0.3061, 0.4312, 0.6999], ["H", "2i", 0.3475, 0.3639, 0.39], ["S", "2i", 0.2424, 0.6621, 0.0414], ["S", "2i", 0.2591, 0.1133, 0.6981]], "relaxed_in": "r²SCAN+rVV10", "starting_structure": "a measured one from the Crystallography Open Database"}, "values": {"host_band_gap_eV": 4.73, "stable_charges": [1, -1], "transition_levels": [{"charges": "+1/-1", "above_valence_band_eV": 2.72, "below_conduction_band_eV": 2.01}]}, "ground_state": {"method": "r²SCAN+rVV10", "program": "our DFT code", "energy_above_hull_meV_per_atom": 88, "magnetic_order": "none"}, "notes_on_the_results": {"notes": ["VASP then ran HSE06 on three of the defect's structures and on the perfect cell, with the atoms held. Those are the states that were stable in r²SCAN or might become so, and the hybrid hasn't tested any other charge. The valence-band top is the perfect cell's highest level, moved by r²SCAN's step from its k-point to the true top, and the gap of 4.7 eV is HSE06's by our DFT code.", "As the Fermi level rises through the gap, the defect's charge goes from +1 to −1. (+1/−1) lies 2.72 eV above the valence-band top and 2.01 eV below the conduction-band bottom. It takes more than one electron at once (negative U), and there the charge 0 lies 0.47 eV higher.", "Counting from the valence-band top, the study from r²SCAN+rVV10's energies, in the same gap, has (+1/−1) at 2.62 eV.", "At a charge of +1, it has 2 N at 2.33 Å and 4 S at 2.75 to 2.83 Å, where Cd had 2 N at 2.35 Å and 4 S at 2.65 to 2.77 Å. At a charge of −1, it has 2 N at 2.44 to 2.47 Å, 4 S at 2.52 to 3.20 Å and 1 C at 2.53 Å, where Cd had 2 N at 2.35 Å and 4 S at 2.65 to 2.77 Å, and lies 0.7 Å off the site, and one S atom has moved 0.9 Å off its site.", "At a charge of 0, HSE06 leaves a force of 0.8 eV/Å, net of any in the perfect cell, on an atom of a localised state that misses being stable by 0.47 eV, so that state might gain up to some tenths of an eV by relaxing.", "HSE06 often makes so wide a gap too narrow, by a few tenths of an eV or, in the widest, by over 2 eV, so levels may lie further from one edge or both than is given, and one just inside the true gap may be missed.", "The remaining notes are on the crystal's structure and ground state.", "Its volume ends 5% smaller than in the measured structure from which it began. The calculation leaves out thermal and zero-point expansion."]}, "run_times": {"this_property": ["Our DFT code, r²SCAN single point, 2 runs (29 atoms): 7 s (36 k-points) and 13 s (128 k-points) on 16 vCPUs (AMD EPYC).", "Our DFT code, r²SCAN single point with band energies, 4 runs (29 atoms, 36 k-points): from 8 s (bands at 45 k-points) to 11 s (bands at 71 k-points) on 16 vCPUs (AMD EPYC), summing to 38 s.", "Our DFT code, HSE06 single point with band energies (29 atoms, 18 k-points, bands at 5 k-points): 1.9 min on 16 vCPUs (AMD EPYC).", "Our DFT code, r²SCAN single point with band energies (29 atoms, 60 k-points, bands at 4 k-points): 8 s on 16 vCPUs (AMD EPYC).", "Our DFT code, r²SCAN DFPT Γ-point phonons, permittivity and Born charges with their ground state (29 atoms, 36 k-points, further k-points of its own for the field's response): 68 s on 16 vCPUs (AMD EPYC).", "pydefect, finite-size charge corrections, 19 runs: 1 to 3 s each on 4 vCPUs (AMD EPYC), summing to 38 s.", "Its runs, timed or not, include those on the perfect crystal, and the semilocal search for the defect's structures."]}}